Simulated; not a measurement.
{"formula": "AgTaO3", "space_group": "R-3c", "property": "point defect", "of": {"defect": "Ti on Ta's site"}, "method": {"name": "HSE06 supercell at one k-point, with the atoms held where r²SCAN left them after a search in PBEsol, and corrected for its size", "program": "VASP 6.6.1, with our DFT code for the band gap and the permittivities, and pydefect 0.10.1 for the correction"}, "notes": ["This Ti has no valence electron left to give once the defect's charge is −1, so at +3 the further holes are on the host's atoms. Only the nearest neighbours are listed, so longer bonds may be left out.", "In such a compound of Ta, HSE06's gap may be too wide as well as too narrow, and the levels' depths err with it.", "The remaining notes are on the crystal's structure and ground state.", "r²SCAN puts Cu's and Ag's filled d levels too high, so such a compound's gap is typically 0.8 to 1.5 eV too narrow, and can close."], "caution": "Some of these results are doubtful; see the notes after them.", "structure": {"cell": {"a": 5.522, "c": 13.763}, "sites": [["Ag", "6a", 0, 0, 0.25], ["Ta", "6b", 0, 0, 0], ["O", "18e", 0.442, 0, 0.25]], "relaxed_in": "r²SCAN", "starting_structure": "a calculated one from the Materials Project"}, "values": {"host_band_gap_eV": 3.37, "stable_charges": null, "transition_levels": [{"charges": "+3/+2", "above_valence_band_eV": null, "below_conduction_band_eV": null}, {"charges": "+2/-1", "above_valence_band_eV": null, "below_conduction_band_eV": null}, {"charges": "-1/-2", "above_valence_band_eV": 3.17, "below_conduction_band_eV": 0.2}]}, "ground_state": {"method": "r²SCAN", "program": "our DFT code", "energy_above_hull_meV_per_atom": 0, "magnetic_order": "none"}, "notes_on_the_results": {"notes": ["Charges from +3 to −2 were calculated, in a supercell of 60 atoms whose images lie 9.6 Å apart. There, at one mean-value k-point, away from Γ, VASP relaxed 21 defect structures with PBEsol, and then, with r²SCAN, the best at each charge that the defect held. A relaxation stops, often at its first step in the second functional, once it is predicted to gain under 4 meV more in the first or 8 meV in the second, and that gain is counted. One that runs out of steps may have up to 50 meV left. The size correction (after Kumagai and Oba) uses a static permittivity taken as over 200. In our DFT code's perturbation theory with r²SCAN a polar vibration is too near zero in frequency to fix the permittivity, and that vibration is taken as real and very soft.", "VASP then ran HSE06 on seven of the defect's structures and on the perfect cell, with the atoms held. Those are the states that were stable in r²SCAN or might become so, with any other spin that lay lowest in PBEsol but that neither of the two could hold, and the hybrid hasn't tested any other charge. The valence-band top is the perfect cell's highest level, moved by r²SCAN's step from its k-point to the true top, and the gap of 3.4 eV is HSE06's by our DFT code. These values leave out spin–orbit coupling, which narrows the ground state's gap by 0.06 eV.", "The study in r²SCAN has these doubts. At a charge of +1, but for the move of the valence-band top to HSE06's, holes are bound hardly more deeply than in the perfect crystal, if at all, and may lie on the host. So that charge isn't counted. Whether a charge more positive than −1 is stable isn't known, since that turns on an energy that this method can't give. The hybrid ran only on its structures, so a level beside a charge of +1 isn't settled here either.", "As the Fermi level rises through the gap, the defect's charge seems to go from +3 to +2, then −1, then −2. (+3/+2) isn't settled, and came out 0.24 eV above the valence-band top and 3.13 eV below the conduction-band bottom. (+2/−1) isn't settled, and came out 0.56 eV above the valence-band top and 2.81 eV below the conduction-band bottom. It takes more than one electron at once, but there the charge +1 lies 0.07 eV higher and 0 lies 0.06 eV higher, so near that a negative U isn't shown. (−1/−2) lies 3.17 eV above the valence-band top and 0.20 eV below the conduction-band bottom.", "Counting from the valence-band top, the study from r²SCAN's energies, in the same gap, has (+3/+1) at 0.56 eV; (+1/−1) at 0.88 eV; (−1/−2) at 3.28 eV. Not all of that study's levels are settled.", "At a charge of −1, it has 6 O at 1.96 to 1.99 Å, where Ta had 6 O at 1.99 Å. At a charge of −2, with one unpaired electron and 76% of the atoms' spin on one Ti, it has 6 O at 2.01 Å, where Ta had 6 O at 1.99 Å. At a charge of +2, with one unpaired electron and 64% of the atoms' spin on two O and one Ag, it has 5 O at 1.82 to 2.05 Å, where Ta had 6 O at 1.99 Å (of which 1 O is now 2.22 Å away), and lies 0.3 Å off the site, and one O atom has moved 1.4 Å off its site, and two O have formed a bond of 1.45 Å. At a charge of +3, it has 5 O at 1.81 to 2.10 Å, where Ta had 6 O at 1.99 Å (of which 1 O is now 2.22 Å away), and lies 0.3 Å off the site, and one O atom has moved 1.4 Å off its site, and two O have formed a bond of 1.44 Å.", "At a charge of +2, HSE06 leaves a force of 1.8 eV/Å, net of any in the perfect cell, on an atom, so that state might gain up to some tenths of an eV by relaxing.", "Where Ti has a partly filled d or f shell, its levels are less sure, since its structures and spins come from semilocal functionals, and a hybrid too can misplace such a shell. That near the valence-band top, and at so high a charge, (+3/+2) may not lie in the gap at all, given the error of the correction for the cell's size. That near the conduction-band bottom, and at so high a charge, (−1/−2) may not lie in the gap at all, given the error of the correction for the cell's size."], "on_the_method": {"known_error": "Only two deep acceptors' levels were checked, which were 0.06 and 0.13 eV deeper than measured."}}, "run_times": {"this_property": ["Our DFT code, HSE06 single point with band energies (10 atoms, 4×4×4 k-mesh, bands at 2 k-points): 22 s on 16 vCPUs (AMD EPYC).", "Our DFT code, r²SCAN single point with band energies (10 atoms, 196 k-points, bands at 4 k-points): 9 s on 4 vCPUs (AMD EPYC).", "Our DFT code, r²SCAN DFPT Γ-point phonons, permittivity and Born charges with their ground state (10 atoms, 5×5×5 k-mesh, further k-points of its own for the field's response): 20 s on 16 vCPUs (AMD EPYC).", "Our DFT code, r²SCAN DFPT Γ-point phonons with their ground state (10 atoms, 8×8×8 k-mesh): 35 s on 16 vCPUs (AMD EPYC).", "pydefect, finite-size charge corrections, 35 runs: 2 to 3 s each on 4 vCPUs, summing to 78 s.", "Its runs, timed or not, include those on the perfect crystal, and the semilocal search for the defect's structures."]}}